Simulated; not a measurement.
{"formula": "Mn3RhTe8", "space_group": "R-3m", "property": "Bader charges", "method": {"name": "r²SCAN+rVV10, with Bader's analysis of the density", "program": "our DFT code", "known_error": "In our tests on over 100 crystals, our DFT code's and VASP's mean charges of an element differed by 0.01 e in the median, and by about 0.3 e at most, in perchlorates, where our DFT code's match a calculation with all the electrons."}, "notes": ["Sites are numbered by element in the order of the structure's list, and are given only where an element's atoms differ by 0.05 e or more.", "A Bader charge is not an oxidation state: in a salt it's usually smaller, and in an alloy it also counts how the atoms share the space.", "Our own script averages the atoms' charges, and gives any maximum of the density on a bond between two like atoms of a non-metal or metalloid to those atoms.", "Electrons between the atoms, as in an electride, count as an atom's unless the density has a maximum there.", "The values leave out spin–orbit coupling.", "The remaining notes are on the crystal's structure and ground state.", "r²SCAN+rVV10 can give a metal moments that are too large, or that the real one lacks, and can choose the wrong order."], "values": {"mean_charges_e": {"Mn": 0.83, "Rh": -0.14, "Te": -0.29}, "charges_of_unlike_sites_e": {"Te1": -0.4, "Te2": -0.26}, "mean_basin_volumes_Å3": {"Mn": 12.1, "Rh": 17.2, "Te": 33.2}}, "structure": {"cell": {"a": 7.676, "c": 18.774}, "sites": [["Mn", "9d", 0.5, 0, 0.5], ["Rh", "3b", 0, 0, 0.5], ["Te", "6c", 0, 0, 0.2482], ["Te", "18h", 0.1643, 0.8357, 0.5805]], "relaxed_in": "r²SCAN+rVV10", "starting_structure": "a calculated one from the Alexandria database"}, "ground_state": {"method": "r²SCAN+rVV10", "program": "our DFT code", "energy_above_hull_meV_per_atom": 36, "magnetic_order": "ferromagnetic"}, "run_times": {"this_property": ["Our DFT code, r²SCAN+rVV10 single point with Bader charges (12 atoms, 400 k-points, spin-polarised): 94 s on 16 vCPUs (AMD EPYC)."]}}